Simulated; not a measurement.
{"formula": "TlInBrCl", "space_group": "R3m", "property": "orbital make-up of the electronic states", "method": {"name": "r²SCAN+rVV10, with Löwdin's projections of the states", "program": "our DFT code", "known_error": "In our tests on 61 crystals, our DFT code and VASP agreed within 0.05 eV on a centre and 1 point on a share nine times in ten, but another choice of orbitals often changes a share by 10 to 60% of itself, and typically moves a centre by 0.1 eV, or by 0.3 for an early metal's d and 0.7 for a metal's p."}, "notes": ["Our DFT code projects the states on free atoms' orbitals, made orthogonal by Löwdin's method, and our own script averages over energy, so counts and shares are approximate.", "A shell's centre is the mean energy of the middle 80% of its filled states, over all its element's atoms, and its marks are the means around their 10% and 90% points. Its count includes its share of the bonds, so a formally empty shell has one too.", "Energies are from the valence-band top, and states are counted down to −17 eV. A shell may have gaps between its marks, so its centre is a mean and needn't be a level. Weight in a distant band can pull a mark far out, and the centre too.", "The shares of the highest filled and the lowest empty state are means over any states that are degenerate with them. Those within 0.3 eV can differ, since a flatter band nearby can outweigh that state.", "The rest of the states lies in shells that aren't named, such as most elements' outer s, or in no orbital, as between the atoms.", "These states are calculated without spin–orbit coupling, which would split Br 4p, In 5p and Tl 6p.", "The remaining notes are on the crystal's structure and ground state.", "Without spin–orbit coupling, the gap in r²SCAN+rVV10 of a halide of Tl or Pb is typically about 10% too narrow.", "With spin–orbit coupling a gap in r²SCAN+rVV10 is usually too narrow, so it needn't be nearer the real one than the gap without."], "structure": {"cell": {"a": 4.361, "c": 24.214}, "sites": [["Tl", "3a", 0, 0, 0], ["In", "3a", 0, 0, 0.1603], ["Br", "3a", 0, 0, 0.5791], ["Cl", "3a", 0, 0, 0.7477]], "relaxed_in": "r²SCAN+rVV10", "starting_structure": "a calculated one from the Alexandria database"}, "values": {"filled_shells": {"Tl 6s": {"electrons_per_atom": 1.9, "centre_eV": -4.56, "lower_mark_eV": -5.8, "upper_mark_eV": -1.7}, "Tl 6p": {"electrons_per_atom": 0.8, "centre_eV": null, "lower_mark_eV": null, "upper_mark_eV": -1.6}, "In 5s": {"electrons_per_atom": 1.9, "centre_eV": -2.69, "lower_mark_eV": -5.0, "upper_mark_eV": -0.6}, "In 5p": {"electrons_per_atom": 0.8, "centre_eV": null, "lower_mark_eV": null, "upper_mark_eV": -2.3}, "Br 4p": {"electrons_per_atom": 5.3, "centre_eV": -2.78, "lower_mark_eV": -4.6, "upper_mark_eV": -1.3}, "Cl 3p": {"electrons_per_atom": 5.4, "centre_eV": -3.11, "lower_mark_eV": -4.8, "upper_mark_eV": -1.6}}, "shares_within_0.3_eV_of_the_valence_band_top_percent": {"In 5s": 31, "Br 4p": 31, "Cl 3p": 21, "Tl 6s": 13, "Tl 6p": 2, "In 5p": 1, "the rest": 1}, "shares_within_0.3_eV_of_the_conduction_band_bottom_percent": {"Tl 6p": 42, "In 5p": 36, "Cl 3p": 6, "Br 4p": 2, "In 5s": 1, "Tl 6s": 1, "the rest": 12}, "shares_of_the_highest_filled_state_percent": {"Br 4p": 32, "In 5s": 31, "Cl 3p": 22, "Tl 6s": 14, "the rest": 1}, "shares_of_the_lowest_empty_state_percent": {"Tl 6p": 41, "In 5p": 36, "Cl 3p": 7, "Br 4p": 1, "In 5s": 1, "Tl 6s": 1, "the rest": 13}}, "ground_state": {"method": "r²SCAN+rVV10", "program": "our DFT code", "energy_above_hull_meV_per_atom": 83, "magnetic_order": "none"}, "notes_on_the_results": {"notes": ["Part of Tl 6p lies far down, among the s bands, which pull its lower mark down to −15.2 eV, and can pull its centre too, which comes out at −5.13 eV, so neither is given as a value.", "Part of In 5p lies far down, among the s bands, which pull its lower mark down to −15.2 eV, and can pull its centre too, which comes out at −4.98 eV, so neither is given as a value."]}, "run_times": {"this_property": ["Our DFT code, r²SCAN+rVV10 single point with density of states (4 atoms, 7×7×7 k-mesh, 15×15×15 k-mesh for the density of states): 54 s on 16 vCPUs (Intel Xeon)."]}}